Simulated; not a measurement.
{"formula": "Pd2ZnAl2", "space_group": "P4/mbm", "property": "optical response and colour of a metal", "method": {"name": "r²SCAN", "program": "dft", "known_error": "In our tests on 21 metals, its reflectance near 633 nm missed the measured one by 4 percentage points in the median, but by 19 to 28 in copper, TiN and AuAl₂, and in an earlier test by 38 in VN."}, "notes": ["The spectrum is that of independent particles, without local fields or spin–orbit coupling. The free electrons' damping isn't calculated, but taken as 0.1 eV. The transitions between bands are smeared by 0.1 eV, and their lifetimes, which would smooth peaks and dips, are left out.", "A reflectance is a flat surface's at normal incidence, and the colour is that of its mirror reflection in daylight. They and ε are means over polarisations. The film is free-standing and has that mean ε, and the sunlight is AM1.5G. The sphere is far smaller than the wavelength, and a value for a range is a mean over photon energy. The dip is the lowest clear local minimum from 390 to 750 nm, and its place is only rough.", "The lowest plasmon is taken as the first energy at which ε₁ rises through zero with an ε₂ under 2, or under 5 if that zero is sharp. The strongest peak of energy loss can lie far higher. Over 8 eV ε₁ often grazes zero, so the plasmon can be many eV wide, and another zero could have counted. Its energy hasn't been tested against measurement."], "values": {"unscreened_plasma_energy_of_free_electrons_eV": 5.37, "least_unscreened_plasma_energy_over_polarisations_eV": 5.24, "polarisation_of_plasmon_and_onset": "none, as they are those of the mean ε", "lowest_plasmon_eV": 16.49, "interband_onset_eV": null, "reflectance_percent": {"450 nm": 61, "550 nm": 63, "633 nm": 58, "650 nm": 57}, "permittivity_at_633_nm": {"ε1": 2.6, "ε2": 30}, "dip_in_reflectance": {"wavelength_nm": 730, "reflectance_percent": 52}, "interband_ε2": {"0.5 eV": 57, "0.75 eV": 28, "1 eV": 17, "1.25 eV": 16, "1.5 eV": 24, "2 eV": 30, "3 eV": 14, "5 eV": 4.8}, "colour_CIELAB": {"L*": 83, "a*": -3, "b*": 0, "C*": 3}, "sunlight_absorbed_by_an_opaque_piece_percent": 38, "daylight_through_a_10_nm_film_percent": 15, "width_of_hyperbolic_range_eV": 0.0, "absorption_of_a_small_sphere_in_water_um2_per_um3": {"400 to 700 nm": 12, "700 to 1350 nm": 6.2}, "mean_interband_ε2_from_800_to_2500_nm": 26}, "structure": {"cell": {"a": 7.026, "c": 3.055}, "sites": [["Pd", "4g", 0.1506, 0.6506, 0], ["Zn", "2a", 0, 0, 0], ["Al", "4h", 0.3533, 0.8533, 0.5]], "relaxed_in": "r²SCAN", "starting_structure": "a calculated one from the Alexandria database"}, "ground_state": {"method": "r²SCAN", "program": "dft", "energy_above_hull_meV_per_atom": 92, "magnetic_order": "none"}, "notes_on_the_results": {"notes": ["The free electrons' plasma energy is 5.37 eV (5.2 across c and 5.6 along c). The mean ε₁ first rises through zero at 1.22 eV, but with an ε₂ of 17 that is too damped to count as a plasmon. The lowest zero that is sharp, or has little loss, is the plasmon at 16.49 eV.", "Up to 8 eV, the mean ε₂ of the transitions between bands has local peaks of 59 at 0.5 eV and 31 at 2.0 eV. It is already over 1 at 0.3 eV, the lowest energy that is looked at, so no onset is given. A clear window, in which it stays under 1 just above the plasmon, is looked for only where the plasmon lies under 5 eV.", "At 633 nm, by axis, ε is −1.0 + 36i across c and 9.7 + 18i along c. Depending on the polarisation, it reflects 63% across c and 47% along c, a contrast of 16 points.", "Between 0.5 and 5 eV, a small sphere of it in water absorbs with its most prominent peak at 4.67 eV, where its cross-section for each volume is 99 μm² per μm³ and ε is −2.5 + 4.1i for the polarisation that absorbs most. The sphere's plasmon needs ε₁ near −3.5 and a small ε₂.", "From 5.75 eV to 6.71 eV, ε₁ is negative for one polarisation and positive for another, and that is the widest of several such stretches. But to count as hyperbolic it has to be larger in size than ε₂ in both, and no such range is 0.05 eV wide. Within that stretch it comes nearest at 6.32 eV, where ε is 0.62 + 5.0i across c and −1.0 + 5.5i along c."]}, "run_times": {"this_property": ["r²SCAN single point with independent-particle optics (10 atoms, 400 k-points, 200-point k-mesh for the optics, 122 bands, k·p interpolation between the k-points): 61 s on 4 vCPUs (AMD EPYC)."]}}